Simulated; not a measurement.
{"material": "ZrNi₃ on Ge(001)", "family": "metallic compounds on silicon and germanium", "design": {"semiconductor": "Ge", "face": "(001)", "contact": "ZrNi3"}, "name": "ZrNi₃ on Ge(001)", "semiconductor": "Ge", "semiconductor_face": "(001)", "contact": "ZrNi3", "contact_structure": "relaxed from COD 1523228", "contact_space_group": "P6_3/mmc", "spin": "none, so any magnetic order is left out", "terminating_element": null, "segregated_element": null, "method": "Periodic cells of alternating semiconductor and contact, each with two interfaces and its own orientation of the contact, which takes the strain. The learned potential PET-MAD chose each cell's endings and arrangement. Our DFT code then relaxed all but the semiconductor's middle in r²SCAN (PAW, 480 eV). A barrier joins r²SCAN's Fermi level to the bulk's HSE06 band edges through the electrostatic potential in that middle, with spin–orbit coupling in the valence edge. It and the interface energy are means of the cell's two interfaces. The interface energy is against the bulk semiconductor and the strained contact, whose strain energy is the learned potential's, at the chemical potentials given, and against the pure element for any added atoms. A relaxation has settled once its forces are under 0.12 eV/Å and the next step promises under 0.03 eV, or once they are under 0.35 eV/Å and two steps have gained under 0.03 eV.", "check_against_measurements": {"summary": "This method failed its comparison with measurements on such contacts. Against published barriers of 12 compound contacts on Si and Ge, half of them sputtered nitrides and most with one reading, it was 0.30 eV off (root mean square). The difference between two contacts was 0.36 eV off, which is worse than the 0.26 eV of predicting none, and had the right sign in only 7 of 18 pairs that differ by 0.2 eV or more. Three of the nitrides, including the worst miss, had an amorphous layer at the interface, which the calculation lacks, but it fails without them too. SiGe and interface energies are unchecked. So these values are this method's, and aren't known to be a real contact's.", "properties": {}}, "known_limit": "In the comparison with measurements, six of the seven contacts on Ge whose electron barriers were calculated under 0.35 eV measure 0.49 to 0.60 eV. So a low calculated electron barrier on Ge, or a high one for holes, is probably not a real contact's.", "notes": ["every interface is clean and at 0 K; the search lets the outer 3 to 4 Å of each crystal mix, which for a reactive metal can take up most or all of the contact, as that may be only 11 Å thick", "the search is short and can miss the lowest arrangement, and the barriers have no image lowering or band bending", "the k-mesh is shifted to leave out the zone's centre, so states at a band's very edge aren't sampled; a negative barrier means that the Fermi level lies in the band, and its size is rough", "VASP supplied the band edges' small steps from the k-mesh to the true extrema, and the spin–orbit shift"], "caution": "Some of these results are doubtful; see the notes after them.", "electron_barrier_eV": 0.4, "hole_barrier_eV": 0.26, "hse06_band_gap_eV": 0.65, "interface_energy_J_per_m2": 0.54, "values_are": "means over the cells", "cells_without_a_result": 0, "barrier_standard_error_eV": 0.24, "barrier_standard_error_is": "from the difference between a cell's two interfaces", "chemical_potentials_against_the_elements_eV": {"Ge": 0.0, "Zr": -0.89, "Ni": -0.3}, "cells": [{"contact_face": "(11-20)", "contact_strains_percent": [5.1, -1.7], "area_angstrom2": 80.5, "formula": "Ge80Ni62Zr26", "electron_barrier_eV": 0.4, "hole_barrier_eV": 0.26, "interface_energy_J_per_m2": 0.54, "rough_electron_barriers_at_the_semiconductors_upper_and_lower_faces_from_the_field_in_its_middle_eV": [0.64, 0.15], "depth_of_the_deepest_atom_whose_bonding_differs_from_the_bulks_angstrom": 4.5, "k_mesh": [4, 4, 1], "largest_force_eV_per_angstrom": 0.091, "relaxation_settled": true, "thickest_mixed_layer_angstrom": 3.5, "contact_atoms": 88, "contact_atoms_over_3.6_angstrom_from_the_semiconductors": 40, "structure_from_the_learned_potential": {"lattice_angstrom": [[4.013, 8.027, 0.0], [-8.027, 4.013, 0.0], [1.548, -4.085, 36.544]], "species": ["Zr", "Ni", "Zr", "Zr", "Ni", "Zr", "Ni", "Ni", "Ge", "Ni", "Ni", "Ni", "Ni", "Ni", "Ni", "Ni", "Ge", "Ge", "Ge", "Ni", "Zr", "Ge", "Ni", "Zr", "Zr", "Zr", "Ge", "Zr", "Ge", "Ge", "Ge", "Ge", "Ge", "Ge", "Ge", "Ge", "Ge", "Ge", "Ge", "Ge", "Ge", "Ge", "Ge", "Ge", "Ge", "Ge", "Ge", "Ge", "Ge", "Ge", "Ge", "Ge", "Ge", "Ge", "Ge", "Ge", "Ge", "Ge", "Ge", "Ge", "Ge", "Ge", "Ge", "Ge", "Ge", "Ge", "Ge", "Ge", "Ge", "Ge", "Ge", "Ge", "Ge", "Ge", "Ge", "Ge", "Ge", "Ge", "Ge", "Ge", "Ge", "Ge", "Ge", "Ge", "Ge", "Ge", "Ge", "Ge", "Ge", "Ge", "Ge", "Ge", "Ge", "Ge", "Zr", "Ge", "Ge", "Ge", "Ge", "Ni", "Ge", "Ni", "Ni", "Ni", "Zr", "Ge", "Zr", "Ni", "Zr", "Ge", "Zr", "Ge", "Ni", "Ni", "Ni", "Ni", "Ni", "Ni", "Ni", "Ni", "Zr", "Zr", "Ni", "Ni", "Ni", "Zr", "Ni", "Zr", "Ni", "Ni", "Ni", "Ni", "Ni", "Ni", "Ni", "Ni", "Ni", "Ni", "Ni", "Ni", "Zr", "Zr", "Zr", "Zr", "Ni", "Ni", "Ni", "Ni", "Ni", "Ni", "Ni", "Ni", "Ni", "Ni", "Ni", "Ni", "Zr", "Zr", "Zr", "Zr", "Ni", "Ni", "Ni", "Ni", "Ni", "Ni", "Ni", "Ni"], "cartesian_positions_angstrom": [[2.041, 6.758, -15.018], [-5.659, 8.071, -14.952], [-3.605, 1.99, -14.841], [-1.728, 5.963, -14.818], [-7.737, 4.039, -14.853], [-0.029, 2.728, -14.82], [-4.107, 4.714, -14.775], [-2.068, 8.721, -14.654], [-5.92, 3.143, -13.787], [-3.998, 7.048, -13.616], [-6.117, 5.481, -13.58], [0.468, 5.173, -13.711], [-4.001, 9.69, -13.448], [-1.568, 0.927, -13.415], [0.053, 7.779, -13.314], [-1.937, 3.692, -13.312], [-6.143, 7.632, -12.652], [-2.048, 7.388, -12.424], [1.924, 6.706, -12.303], [-1.484, 9.657, -12.113], [-3.941, 4.952, -12.122], [-3.143, 2.085, -12.035], [-0.028, 2.283, -11.925], [-3.625, 11.752, -11.679], [-0.359, 4.915, -11.367], [-4.168, 8.388, -10.951], [-6.076, 5.994, -10.46], [-0.111, 8.03, -10.386], [-1.549, 2.0, -10.126], [-2.371, 6.163, -10.014], [-2.134, 10.084, -9.919], [1.886, 6.043, -9.855], [-6.004, 7.84, -8.612], [-6.034, 4.147, -8.647], [-1.952, 4.032, -8.667], [2.082, 8.121, -8.513], [-2.134, 8.09, -8.428], [-3.993, 4.013, -7.226], [0.005, 4.014, -7.165], [0.005, 8.049, -7.106], [-4.114, 8.005, -7.02], [-7.955, 4.031, -7.09], [-0.005, 10.074, -5.709], [-4.006, 5.958, -5.682], [-4.023, 10.05, -5.664], [0.0, 2.031, -5.68], [0.012, 6.01, -5.708], [2.007, 6.02, -4.257], [-2.007, 2.007, -4.257], [-2.007, 6.02, -4.257], [-2.007, 10.033, -4.257], [-6.02, 6.02, -4.257], [2.007, 8.027, -2.838], [-2.007, 4.013, -2.838], [-2.007, 8.027, -2.838], [-6.02, 4.013, -2.838], [-6.02, 8.027, -2.838], [-4.013, 8.027, -1.419], [0.0, 0.0, -1.419], [0.0, 4.013, -1.419], [0.0, 8.027, -1.419], [-4.013, 4.013, -1.419], [-4.013, 10.033, 0.0], [0.0, 2.007, 0.0], [0.0, 6.02, 0.0], [0.0, 10.033, 0.0], [-4.013, 6.02, 0.0], [-2.007, 6.02, 1.419], [-2.007, 10.033, 1.419], [-6.02, 6.02, 1.419], [2.007, 6.02, 1.419], [-2.007, 2.007, 1.419], [-2.007, 8.027, 2.838], [-6.02, 4.013, 2.838], [-6.02, 8.027, 2.838], [2.007, 8.027, 2.838], [-2.007, 4.013, 2.838], [0.0, 4.013, 4.257], [0.0, 8.027, 4.257], [-4.013, 4.013, 4.257], [-4.013, 8.027, 4.257], [0.0, 0.0, 4.257], [-0.096, 6.022, 5.624], [-0.182, 10.038, 5.687], [-4.05, 6.03, 5.734], [-4.09, 10.002, 5.724], [0.173, 2.008, 5.668], [-1.944, 1.906, 6.813], [1.86, 5.946, 7.029], [-2.018, 5.996, 7.09], [-5.986, 6.05, 7.347], [-2.627, 10.116, 7.721], [-1.747, 3.926, 8.363], [1.849, 7.891, 8.502], [-4.014, 2.083, 8.478], [-7.639, 4.177, 8.581], [-1.566, 7.801, 8.737], [1.857, 4.13, 8.755], [-4.588, 4.599, 9.186], [-6.533, 5.86, 9.799], [-3.862, 8.916, 9.762], [-0.103, 3.912, 9.966], [0.334, 8.0, 10.315], [-2.69, 4.235, 10.498], [-0.994, 1.179, 10.754], [-0.978, 5.866, 10.808], [-6.328, 3.063, 10.979], [-2.081, 7.947, 11.052], [1.902, 5.952, 11.242], [-3.537, 2.187, 11.217], [-4.333, 6.503, 11.306], [0.812, 3.026, 11.847], [-3.766, 9.3, 12.266], [-1.675, 3.137, 12.444], [-0.175, 7.083, 12.636], [3.606, 7.618, 12.642], [-6.3, 5.016, 12.605], [-2.413, 5.576, 12.665], [-1.018, 9.44, 12.686], [-5.667, 8.082, 13.097], [-4.121, 3.784, 13.671], [1.475, 8.822, 13.712], [1.942, 6.271, 13.838], [-0.102, 1.892, 13.833], [-2.594, 10.767, 13.854], [-0.266, 4.733, 13.921], [-4.511, 6.285, 13.952], [-2.355, 7.834, 13.983], [1.572, 3.501, 15.247], [3.542, 7.689, 15.089], [-4.3, 9.052, 14.987], [-6.22, 4.909, 15.077], [-2.419, 5.515, 15.262], [-0.488, 9.606, 15.226], [-0.17, 7.056, 15.245], [-2.14, 3.003, 15.183], [-2.078, 7.924, 16.507], [-4.085, 3.9, 16.389], [-0.516, 4.652, 16.496], [1.434, 8.69, 16.422], [-4.471, 6.615, 16.501], [-2.51, 10.648, 16.454], [1.861, 5.975, 16.482], [-0.161, 1.925, 16.474], [-2.425, 5.589, 17.705], [-0.447, 9.623, 17.681], [-0.173, 6.982, 17.72], [-2.196, 2.974, 17.66], [1.547, 3.599, 17.882], [3.563, 7.61, 17.867], [-4.202, 9.0, 17.844], [-6.21, 4.965, 17.827], [1.923, 5.93, 19.09], [-0.078, 1.901, 19.097], [-4.578, 6.672, 19.033], [-2.554, 10.685, 19.08], [-0.488, 4.591, 19.135], [1.524, 8.658, 19.069], [-2.144, 7.965, 19.085], [-4.15, 3.945, 19.032], [1.536, 3.604, 20.352], [3.57, 7.61, 20.316], [-4.173, 9.031, 20.275], [-6.203, 4.985, 20.268], [-2.394, 5.566, 20.518], [-0.439, 9.627, 20.473], [-0.145, 6.958, 20.415], [-2.197, 2.958, 20.483]]}, "structure_relaxed_in_r2scan": {"lattice_angstrom": [[4.013, 8.027, 0.0], [-8.027, 4.013, 0.0], [1.538, -4.066, 36.505]], "species": ["Zr", "Ni", "Zr", "Zr", "Ni", "Zr", "Ni", "Ni", "Ge", "Ni", "Ni", "Ni", "Ni", "Ni", "Ni", "Ni", "Ge", "Ge", "Ge", "Ni", "Zr", "Ge", "Ni", "Zr", "Zr", "Zr", "Ge", "Zr", "Ge", "Ge", "Ge", "Ge", "Ge", "Ge", "Ge", "Ge", "Ge", "Ge", "Ge", "Ge", "Ge", "Ge", "Ge", "Ge", "Ge", "Ge", "Ge", "Ge", "Ge", "Ge", "Ge", "Ge", "Ge", "Ge", "Ge", "Ge", "Ge", "Ge", "Ge", "Ge", "Ge", "Ge", "Ge", "Ge", "Ge", "Ge", "Ge", "Ge", "Ge", "Ge", "Ge", "Ge", "Ge", "Ge", "Ge", "Ge", "Ge", "Ge", "Ge", "Ge", "Ge", "Ge", "Ge", "Ge", "Ge", "Ge", "Ge", "Ge", "Ge", "Ge", "Ge", "Ge", "Ge", "Ge", "Zr", "Ge", "Ge", "Ge", "Ge", "Ni", "Ge", "Ni", "Ni", "Ni", "Zr", "Ge", "Zr", "Ni", "Zr", "Ge", "Zr", "Ge", "Ni", "Ni", "Ni", "Ni", "Ni", "Ni", "Ni", "Ni", "Zr", "Zr", "Ni", "Ni", "Ni", "Zr", "Ni", "Zr", "Ni", "Ni", "Ni", "Ni", "Ni", "Ni", "Ni", "Ni", "Ni", "Ni", "Ni", "Ni", "Zr", "Zr", "Zr", "Zr", "Ni", "Ni", "Ni", "Ni", "Ni", "Ni", "Ni", "Ni", "Ni", "Ni", "Ni", "Ni", "Zr", "Zr", "Zr", "Zr", "Ni", "Ni", "Ni", "Ni", "Ni", "Ni", "Ni", "Ni"], "cartesian_positions_angstrom": [[2.041, 6.716, -14.996], [-5.658, 8.049, -14.93], [-3.588, 1.956, -14.83], [-1.708, 5.95, -14.804], [-7.736, 4.012, -14.853], [-0.036, 2.707, -14.805], [-4.081, 4.676, -14.754], [-2.049, 8.712, -14.663], [-5.919, 3.104, -13.808], [-3.976, 7.069, -13.587], [-6.112, 5.444, -13.584], [0.471, 5.154, -13.639], [-3.976, 9.717, -13.422], [-1.53, 0.904, -13.392], [0.098, 7.746, -13.251], [-1.914, 3.67, -13.273], [-6.124, 7.593, -12.64], [-2.019, 7.369, -12.425], [1.99, 6.656, -12.275], [-1.491, 9.636, -12.1], [-3.958, 4.988, -12.124], [-3.158, 2.029, -12.044], [0.008, 2.284, -11.911], [-3.56, 11.768, -11.684], [-0.326, 4.91, -11.301], [-4.12, 8.407, -10.952], [-6.075, 6.054, -10.426], [-0.164, 8.048, -10.332], [-1.559, 2.001, -10.181], [-2.409, 6.157, -10.008], [-2.098, 10.123, -9.914], [1.875, 6.067, -9.849], [-6.032, 7.847, -8.597], [-6.051, 4.182, -8.617], [-1.969, 4.015, -8.666], [2.098, 8.158, -8.514], [-2.178, 8.085, -8.413], [-3.999, 4.022, -7.214], [-0.019, 4.016, -7.152], [-0.0, 8.06, -7.108], [-4.14, 8.014, -7.002], [-7.969, 4.04, -7.063], [-0.012, 10.079, -5.708], [-4.005, 5.964, -5.677], [-4.025, 10.055, -5.654], [-0.003, 2.035, -5.672], [0.01, 6.02, -5.71], [2.007, 6.02, -4.257], [-2.007, 2.007, -4.257], [-2.007, 6.02, -4.257], [-2.007, 10.033, -4.257], [-6.02, 6.02, -4.257], [2.007, 8.027, -2.838], [-2.007, 4.013, -2.838], [-2.007, 8.027, -2.838], [-6.02, 4.013, -2.838], [-6.02, 8.027, -2.838], [-4.013, 8.027, -1.419], [0.0, 0.0, -1.419], [0.0, 4.013, -1.419], [0.0, 8.027, -1.419], [-4.013, 4.013, -1.419], [-4.013, 10.033, 0.0], [0.0, 2.007, 0.0], [0.0, 6.02, 0.0], [0.0, 10.033, 0.0], [-4.013, 6.02, 0.0], [-2.007, 6.02, 1.419], [-2.007, 10.033, 1.419], [-6.02, 6.02, 1.419], [2.007, 6.02, 1.419], [-2.007, 2.007, 1.419], [-2.007, 8.027, 2.838], [-6.02, 4.013, 2.838], [-6.02, 8.027, 2.838], [2.007, 8.027, 2.838], [-2.007, 4.013, 2.838], [0.0, 4.013, 4.257], [0.0, 8.027, 4.257], [-4.013, 4.013, 4.257], [-4.013, 8.027, 4.257], [0.0, 0.0, 4.257], [-0.094, 6.02, 5.631], [-0.177, 10.034, 5.671], [-4.06, 6.026, 5.74], [-4.081, 10.001, 5.725], [0.138, 2.025, 5.649], [-1.958, 1.924, 6.817], [1.878, 5.941, 7.036], [-2.025, 5.993, 7.1], [-6.039, 5.987, 7.307], [-2.627, 10.117, 7.739], [-1.729, 3.928, 8.358], [1.874, 7.921, 8.464], [-4.054, 2.087, 8.466], [-7.626, 4.187, 8.593], [-1.551, 7.795, 8.746], [1.868, 4.111, 8.748], [-4.594, 4.559, 9.23], [-6.489, 5.902, 9.75], [-3.844, 8.92, 9.792], [-0.082, 3.915, 9.966], [0.371, 8.049, 10.321], [-2.656, 4.256, 10.491], [-1.013, 1.167, 10.743], [-0.942, 5.876, 10.797], [-6.354, 3.048, 10.978], [-2.101, 7.903, 11.062], [1.9, 5.944, 11.262], [-3.535, 2.244, 11.224], [-4.343, 6.479, 11.316], [0.795, 2.991, 11.847], [-3.785, 9.293, 12.344], [-1.649, 3.158, 12.435], [-0.159, 7.091, 12.635], [3.618, 7.631, 12.621], [-6.305, 4.998, 12.614], [-2.4, 5.597, 12.64], [-1.021, 9.434, 12.66], [-5.682, 8.046, 13.074], [-4.104, 3.777, 13.667], [1.494, 8.835, 13.707], [1.996, 6.26, 13.823], [-0.095, 1.887, 13.841], [-2.578, 10.773, 13.851], [-0.247, 4.738, 13.921], [-4.51, 6.282, 13.942], [-2.344, 7.812, 14.001], [1.591, 3.496, 15.236], [3.544, 7.675, 15.094], [-4.262, 9.071, 15.011], [-6.199, 4.906, 15.088], [-2.413, 5.513, 15.253], [-0.476, 9.592, 15.204], [-0.154, 7.052, 15.243], [-2.125, 3.007, 15.18], [-2.069, 7.926, 16.507], [-4.077, 3.888, 16.38], [-0.511, 4.646, 16.481], [1.45, 8.689, 16.412], [-4.456, 6.605, 16.503], [-2.492, 10.652, 16.459], [1.862, 5.966, 16.478], [-0.158, 1.922, 16.471], [-2.418, 5.583, 17.699], [-0.437, 9.616, 17.668], [-0.165, 6.972, 17.715], [-2.189, 2.968, 17.665], [1.555, 3.595, 17.857], [3.566, 7.605, 17.85], [-4.194, 8.996, 17.823], [-6.206, 4.968, 17.83], [1.928, 5.924, 19.081], [-0.075, 1.902, 19.092], [-4.566, 6.675, 19.026], [-2.552, 10.676, 19.07], [-0.48, 4.586, 19.121], [1.534, 8.656, 19.055], [-2.14, 7.962, 19.069], [-4.148, 3.94, 19.019], [1.55, 3.608, 20.329], [3.559, 7.604, 20.306], [-4.17, 9.025, 20.262], [-6.197, 4.98, 20.268], [-2.404, 5.561, 20.486], [-0.439, 9.608, 20.447], [-0.15, 6.955, 20.376], [-2.192, 2.953, 20.467]]}}], "notes_on_the_results": {"notes": ["the chemical potentials given are in the middle of the range that the two crystals allow; the search could add or remove atoms at those, as if from a reservoir, and the interface energy includes what that gained; had the two crystals been their only source, with pure elements left over, the same cells would give about 1.0 J/m², or less if those elements reacted in turn", "at electron barriers under 0.28 eV the Fermi level is inside r²SCAN's own conduction band, whose electrons may hold the barrier up", "at hole barriers under 0.02 eV the Fermi level is inside r²SCAN's own valence band, whose holes may hold the barrier up", "in its cell the two crystals have mixed, so the interface isn't abrupt: the barrier there is that of the mixed layer found, and not of the contact's own crystal and face, and the interface energy includes the heat of that reaction, as far as this thin cell and short search let it go"]}, "run_times": ["structure search with the learned potential PET-MAD (168 atoms): 1,123 s on 16 vCPUs (AMD EPYC).", "r²SCAN relaxation in our DFT code (168 atoms): 286 s on 16 vCPUs (AMD EPYC).", "r²SCAN single point in our DFT code (168 atoms): 733 s on 60 vCPUs (AMD EPYC)."]}